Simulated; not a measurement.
{"formula": "Mg4TiN4", "space_group": "P-1", "property": "vacancy", "of": {"defect": "N vacancy", "site": ["N", "2i", 0.3404, 0.3196, 0.5267], "charge": 0}, "method": {"name": "r²SCAN supercell, relaxed in a fixed cell", "program": "dft", "known_error": "In 25 pure metals the vacancy's energy was 0.3 eV from the measured one on average and up to 1.1 eV off, and five vacancies other than O's in compounds with a gap were 0.2 to 1.1 eV too low; no alloy or metallic compound was checked, and of magnetic compounds only two oxides, whose O vacancies were 0.3 and 0.9 eV too high."}, "notes": ["It is in a supercell of 72 atoms that repeats every 10.2 Å.", "In the compound the chemical potential of N is at most its element's, and wherever it is lower, the vacancy costs less by as much.", "Only the neutral defect was calculated, though in a crystal with a gap a charged one may cost less.", "An element's sites are numbered in the order in which the structure lists them.", "The remaining notes are on the crystal's structure and ground state.", "The gap in r²SCAN is typically 20 to 30% too narrow, by our tests."], "structure": {"cell": {"a": 5.424, "b": 5.443, "c": 8.218, "alpha": 70.68, "beta": 83.59, "gamma": 68.87}, "sites": [["Mg", "2i", 0.2267, 0.3235, 0.2957], ["Mg", "2i", 0.2366, 0.5549, 0.9259], ["Mg", "2i", 0.242, 0.9793, 0.0867], ["Mg", "2i", 0.2548, 0.7401, 0.5028], ["Ti", "2i", 0.2222, 0.1072, 0.7301], ["N", "2i", 0.0063, 0.9148, 0.696], ["N", "2i", 0.01, 0.309, 0.8792], ["N", "2i", 0.3404, 0.3196, 0.5267], ["N", "2i", 0.4929, 0.8088, 0.8915]], "relaxed_in": "r²SCAN", "starting_structure": "a calculated one from the Materials Project"}, "values": {"formation_energy_with_its_atom_put_in_its_element_eV": 3.56, "the_same_with_no_atom_moved_eV": 3.76, "element_as": "N₂ molecules", "change_of_net_moment_muB": 1.0}, "ground_state": {"method": "r²SCAN", "program": "dft", "energy_above_hull_meV_per_atom": 34, "magnetic_order": "none"}, "notes_on_the_results": {"notes": ["Of the sites that DFT relaxed, the cheapest is N3.", "Relaxing moves the nearest atoms: 1 Ti by 0.04 Å outwards; 3 Mg by 0.03 Å outwards on average.", "The crystal's gap in r²SCAN is 2.23 eV, and the vacancy leaves 2.0 electrons in it, about 0.8 eV above the valence band, and 1.0 electrons in levels about 0.3 eV under the conduction band. In so small a cell, the vacancy's energy can lie 0.5 eV from a lone one's.", "A learned potential (PET-OMat) gave DFT its first guesses, and found no other low minimum by pushing the atoms around this vacancy. Also relaxed: N1, 0.44 eV higher (its largest move is Mg's 0.13 Å and its highest filled level lies about 2.6 eV above the valence band); N4, 0.45 eV higher (its largest move is Mg's 0.13 Å and its highest filled level lies about 2.0 eV above the valence band); N2, 0.56 eV higher (its largest move is Mg's 0.12 Å and its highest filled level lies about 2.0 eV above the valence band)."]}, "run_times": {"this_property": ["The learned potential PET-OMat, relaxations of a supercell with a vacancy (71 atoms, 4 defect positions): 79 s on 16 vCPUs (AMD EPYC).", "r²SCAN relaxation in a fixed cell, 9 runs (8 k-points): from 19 s (71 atoms, 5 steps) to 2.3 min (71 atoms, spin-polarised, 9 steps) on 16 vCPUs, summing to 7.0 min.", "r²SCAN single point, 11 runs (71 atoms, spin-polarised): from 31 s (8 k-points) to 3.7 min (3×3×3 k-mesh) on 16 vCPUs, summing to 13 min.", "r²SCAN single point, 3 runs: from 13 s (18 atoms, 32 k-points) to 70 s (71 atoms, 8 k-points) on 4 vCPUs (Intel Xeon), summing to 1.8 min.", "r²SCAN single point (71 atoms, 8 k-points, spin-polarised): 32 s on 16 vCPUs (AMD EPYC).", "Together these used 5.8 vCPU-hours.", "Its runs, timed or not, include those on the perfect crystal, but not any shared ones behind its element's energy."]}}